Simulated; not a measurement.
{"formula": "Rh5ZnIn4", "space_group": "P4/mmm", "property": "Bader charges", "method": {"name": "r²SCAN, with Bader's analysis of the density", "program": "our DFT code", "known_error": "In our tests on over 100 crystals, our DFT code's and VASP's mean charges of an element differed by 0.01 e in the median, and by about 0.3 e at most, in perchlorates, where our DFT code's match a calculation with all the electrons."}, "notes": ["Sites are numbered by element in the order of the structure's list, and are given only where an element's atoms differ by 0.05 e or more.", "A Bader charge is not an oxidation state: in a salt it's usually smaller, and in an alloy it also counts how the atoms share the space.", "Our own script averages the atoms' charges, and gives any maximum of the density on a bond between two like atoms of a non-metal or metalloid to those atoms.", "Electrons between the atoms, as in an electride, count as an atom's unless the density has a maximum there."], "structure": {"cell": {"a": 3.168, "c": 15.749}, "sites": [["Rh", "1a", 0, 0, 0], ["Rh", "2g", 0, 0, 0.2048], ["Rh", "2g", 0, 0, 0.4093], ["Zn", "1d", 0.5, 0.5, 0.5], ["In", "2h", 0.5, 0.5, 0.1032], ["In", "2h", 0.5, 0.5, 0.3101]], "relaxed_in": "r²SCAN", "starting_structure": "a calculated one from the Alexandria database"}, "values": {"mean_charges_e": {"Rh": -0.65, "Zn": 0.45, "In": 0.7}, "charges_of_unlike_sites_e": {"Rh1": -0.69, "Rh2": -0.69, "Rh3": -0.6}, "mean_basin_volumes_Å3": {"Rh": 17.6, "Zn": 11.3, "In": 14.6}}, "ground_state": {"method": "r²SCAN", "program": "our DFT code", "energy_above_hull_meV_per_atom": 4, "magnetic_order": "none"}, "run_times": {"this_property": ["Our DFT code, r²SCAN single point with Bader charges (10 atoms, 576 k-points): 35 s on 4 vCPUs (AMD EPYC)."]}}